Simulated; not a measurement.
{"formula": "Zr3IrGa5", "space_group": "P-62m", "property": "optical response and colour of a metal", "method": {"name": "r²SCAN", "program": "dft", "known_error": "In our tests on 21 metals, its reflectance near 633 nm missed the measured one by 4 percentage points in the median, but by 19 to 28 in copper, TiN and AuAl₂, and in an earlier test by 38 in VN."}, "notes": ["The spectrum is that of independent particles, without local fields or spin–orbit coupling. The free electrons' damping isn't calculated, but taken as 0.1 eV. The transitions between bands are smeared by 0.1 eV, and their lifetimes, which would smooth peaks and dips, are left out.", "A reflectance is a flat surface's at normal incidence, and the colour is that of its mirror reflection in daylight. They and ε are means over polarisations. The film is free-standing and has that mean ε, and the sunlight is AM1.5G. The sphere is far smaller than the wavelength, and a value for a range is a mean over photon energy. The dip is the lowest clear local minimum from 390 to 750 nm, and its place is only rough.", "The lowest plasmon is taken as the first energy at which ε₁ rises through zero with an ε₂ under 2, or under 5 if that zero is sharp. The strongest peak of energy loss can lie far higher. Over 8 eV ε₁ often grazes zero, so the plasmon can be many eV wide, and another zero could have counted. Its energy hasn't been tested against measurement."], "structure": {"cell": {"a": 6.672, "c": 4.045}, "sites": [["Zr", "3f", 0.41, 0, 0], ["Ir", "1a", 0, 0, 0], ["Ga", "2d", "1/3", "2/3", 0.5], ["Ga", "3g", 0.7536, 0, 0.5]], "relaxed_in": "r²SCAN", "starting_structure": "a guess, made by putting other elements into another crystal's structure, and relaxing or resizing it with learned potentials"}, "values": {"unscreened_plasma_energy_of_free_electrons_eV": 3.22, "least_unscreened_plasma_energy_over_polarisations_eV": 2.98, "polarisation_of_plasmon_and_onset": "along c", "lowest_plasmon_eV": 16.43, "interband_onset_eV": null, "reflectance_percent": {"450 nm": 50, "550 nm": 52, "633 nm": 52, "650 nm": 52}, "permittivity_at_633_nm": {"ε1": 12, "ε2": 24}, "dip_in_reflectance": {"wavelength_nm": 420, "reflectance_percent": 49}, "interband_ε2": {"0.5 eV": 23, "0.75 eV": 22, "1 eV": 20, "1.25 eV": 18, "1.5 eV": 21, "2 eV": 24, "3 eV": 19, "5 eV": 12}, "colour_CIELAB": {"L*": 77, "a*": -2, "b*": 1, "C*": 2}, "sunlight_absorbed_by_an_opaque_piece_percent": 49, "daylight_through_a_10_nm_film_percent": 18, "width_of_hyperbolic_range_eV": 0.0, "absorption_of_a_small_sphere_in_water_um2_per_um3": {"400 to 700 nm": 9.8, "700 to 1350 nm": 3.7}, "mean_interband_ε2_from_800_to_2500_nm": 21}, "ground_state": {"method": "r²SCAN", "program": "dft", "energy_above_hull_meV_per_atom": 0, "magnetic_order": "none"}, "notes_on_the_results": {"notes": ["The free electrons' plasma energy is 3.22 eV (3.0 across c and 3.6 along c). The plasmon is given for light polarised along c, where the crystal conducts best. That polarisation's ε₁ first rises through zero at 0.61 eV, but with an ε₂ of 11 that is too damped to count as a plasmon. The lowest zero that is sharp, or has little loss, is the plasmon at 16.43 eV.", "Up to 8 eV, the mean ε₂ of the transitions between bands has a local peak of 24 at 1.8 eV. For light polarised along c, the ε₂ of the transitions between bands is already over 1 at 0.3 eV, the lowest energy that is looked at, so no onset is given. A clear window, in which it stays under 1 just above the plasmon, is looked for only where the plasmon lies under 5 eV.", "At 633 nm, depending on the polarisation, it reflects 53% across c and 49% along c, a contrast of 4 points.", "The absorption of a small sphere of it in water has no strong, clear peak between 0.5 and 5 eV, but rises to 46 μm² per μm³ by 5 eV. The sphere's plasmon needs ε₁ near −3.5 and a small ε₂.", "From 3.46 eV to 4.07 eV, ε₁ is negative for one polarisation and positive for another, and that is the widest of several such stretches. But to count as hyperbolic it has to be larger in size than ε₂ in both, and no such range is 0.05 eV wide. Within that stretch it comes nearest at 3.64 eV, where ε is −2.2 + 17i across c and 3.8 + 14i along c."]}, "run_times": {"this_property": ["r²SCAN single point with independent-particle optics (9 atoms, 539 k-points, 128 bands, k·p interpolation between the k-points): 79 s on 4 vCPUs (AMD EPYC)."]}}